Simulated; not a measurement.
{"material": "amorphous SiO₂/largely crystalline HfO₂ with an oxide layer of Ta", "family": "dipole layers between amorphous silica and largely crystalline hafnia", "design": {"dopant": "Ta", "codopant": null, "share": 50}, "added_cations_1e14_per_cm2": {"Ta": 7.26}, "method": "Learned potentials made this structure. NEP89 quenched the two films, and PET-MAD relaxed them, and then, with every mass set to 25 u, melted the middle of the stack at 5000 K, held it at 3200 K for 4.5 ps, cooled it to 1400 K in 9 ps and then to 100 K, and relaxed it. r²SCAN at 500 eV (PAW, Γ point, dipole correction) then relaxed it for up to 12 steps, towards 0.12 eV/Å. Atoms tagged 0 stayed where the potentials put them, and those tagged 2 moved as one body. The undoped stacks' and crystalline oxides' values were calculated beforehand in the DFT code, with the same PAW files. A threshold shift is the vacuum step of a blank, which is the same stack with a layer of HfO₂, less this stack's.", "check_against_measurements": "This method missed its check: for six elements, differences between mean shifts were 0.32 V off, where 0.25 was allowed and predicting no change gives 0.44. That supports a large change's direction, and not its size. The other quantities are unchecked.", "limits": "There is no silicon channel, gate metal or fixed charge, and the layer was put at the interface by hand. The potentials have no explicit long-range electrostatics. PET-MAD's energies favour large dipoles more than r²SCAN's do, so it probably exaggerates differences between layers. The slab's free faces can set its gap. The melt's height is fixed by an assumed volume for each oxide, which the added thickness mostly repeats.", "note": "This is one small glass. Its step scatters from glass to glass by 0.6 to 1.2 V, depending on the layer, so only the mean of many is a prediction. A state's shares are as the DFT code divides it among the atoms, and another division would give other shares.", "zero_of_the_shifts": "The blank only adds HfO₂ to HfO₂, which should shift nothing, yet its vacuum step lies 0.26 ± 0.05 V from that of the stack with no layer, for an unknown cause. So the zero of these shifts is unsure by about that much, and those from the blank were mostly more negative than the measured ones. This layer's mean shift is negative from the blank and positive from the stack with no layer, so the calculation doesn't show which way it moves a threshold.", "threshold_shift_of_all_cells_V": {"mean": -0.119, "standard_error": 0.067, "cells": 127, "mean_from_the_stack_with_no_layer": 0.142}, "r2SCAN": {"vacuum_step_hafnia_less_silica_eV": -0.644, "slab_gap_eV": 3.895, "highest_filled_state_shares": {"O": 0.95, "Si": 0.0, "Hf": 0.05, "Ta": 0.0}, "lowest_empty_state_shares": {"O": 0.36, "Si": 0.01, "Hf": 0.11, "Ta": 0.53}, "threshold_shift_V": -0.964, "largest_force_left_eV_per_angstrom": 0.393, "dopants": {"Ta": {"effective_coordination_number": 5.24, "oxygen_bond_angstrom": 1.944, "share_of_its_oxygens_on_Si": 0.22, "share_of_its_oxygens_on_Hf": 0.64}}, "Si_O_Si_bridges": 43, "oxygens_on_one_Si": 10, "O_O_bonds": 0}, "structure_from_the_learned_potentials": {"cell_angstrom": [10.5, 10.5, 29.0], "elements": "O O O Si O Si O Si O O O Si Si O Si O Si O O Si O O O Si Si O O O Si Si O Si O Si O Si O Si O Si O O Si O Si O O O O Si O O O O O O O O O O Si O Si O Si O O O O O Si O Hf Hf O Hf O O O O O O Hf O Hf Hf O Hf O Hf O O O O O Hf Hf Hf O O Hf O Hf O O O O Hf Hf O O O Hf O O O Hf O O Hf O O O Hf O O O O O O Hf O Hf O O O Hf O O Hf O O Hf O O O Ta O Ta O O Ta O O Ta O O Ta Ta O O O O O O Ta O O O Ta O O", "tags": "1110100110100011111010010000001110010101011001001011010100111100100011102221121221221211112211121112121211212121221211222122212121112122121212211111111111111111111111111111", "positions_angstrom": [[2.774, 5.708, 9.715], [5.561, 2.274, 11.825], [4.677, 0.609, 9.67], [3.048, 6.274, 8.232], [6.146, 6.248, 9.762], [3.704, 4.766, 5.767], [3.866, 1.414, 7.278], [5.148, 0.854, 11.212], [1.47, 10.277, 12.695], [5.513, 8.206, 5.153], [1.319, 8.185, 14.208], [8.765, 9.824, 6.085], [5.03, 0.634, 8.094], [2.208, 0.648, 5.329], [2.586, 9.95, 11.535], [6.242, 10.266, 11.695], [5.653, 7.409, 8.786], [8.116, 8.564, 10.772], [8.437, 1.592, 9.639], [8.962, 6.721, 6.276], [4.914, 4.065, 9.968], [8.94, 5.704, 7.556], [10.147, 10.12, 5.241], [0.358, 9.274, 13.418], [7.987, 1.631, 8.072], [7.657, 6.452, 5.306], [0.04, 3.918, 8.713], [5.44, 9.821, 7.203], [5.764, 9.775, 5.596], [8.961, 4.293, 8.353], [3.715, 0.549, 11.979], [6.596, 8.719, 11.299], [0.816, 1.393, 8.852], [3.611, 1.467, 5.677], [2.461, 5.691, 5.164], [2.512, 4.125, 13.373], [8.666, 0.412, 7.275], [9.03, 1.802, 11.141], [1.766, 6.825, 7.411], [0.956, 10.284, 8.897], [6.324, 6.992, 7.35], [7.82, 4.314, 9.54], [3.372, 4.38, 10.443], [6.371, 1.542, 8.145], [6.106, 6.777, 5.744], [9.319, 0.295, 11.659], [8.414, 3.063, 7.423], [5.112, 5.533, 5.341], [2.154, 9.957, 9.99], [1.471, 6.856, 5.802], [5.841, 8.632, 9.832], [10.213, 9.476, 9.55], [4.819, 0.511, 5.001], [3.294, 4.678, 12.046], [8.879, 8.308, 6.681], [7.828, 10.01, 18.039], [3.632, 4.993, 7.388], [3.628, 3.132, 5.355], [8.82, 6.072, 14.535], [10.433, 2.621, 11.001], [9.48, 9.333, 10.985], [9.651, 8.281, 17.02], [1.202, 9.896, 5.747], [1.726, 8.403, 5.268], [6.4, 4.759, 10.239], [1.096, 9.805, 7.352], [4.09, 7.516, 8.431], [7.354, 10.024, 5.268], [6.686, 4.748, 11.818], [2.339, 3.191, 10.018], [0.808, 2.81, 9.649], [10.402, 6.494, 5.534], [4.138, 9.305, 23.565], [9.395, 9.3, 23.577], [5.285, 0.552, 23.999], [2.785, 9.235, 19.806], [10.255, 8.477, 12.137], [0.358, 2.3, 22.181], [0.026, 0.284, 16.915], [5.61, 5.804, 22.18], [5.281, 4.055, 23.995], [1.758, 7.465, 20.374], [4.134, 5.802, 23.565], [8.141, 2.3, 21.994], [8.518, 9.462, 19.878], [1.476, 0.552, 22.463], [7.002, 3.902, 20.341], [3.547, 1.453, 14.326], [6.02, 5.135, 14.223], [8.439, 5.906, 19.856], [0.361, 9.302, 22.182], [8.136, 5.804, 21.994], [9.545, 0.582, 20.135], [9.498, 4.072, 20.294], [7.141, 2.269, 18.152], [1.471, 7.551, 22.459], [3.039, 2.271, 19.881], [4.741, 5.318, 15.775], [6.981, 7.661, 20.021], [2.845, 0.557, 23.938], [0.42, 4.151, 18.885], [0.038, 7.547, 23.992], [3.112, 5.853, 19.842], [5.28, 7.553, 23.996], [4.206, 4.147, 20.079], [1.767, 5.681, 18.412], [8.099, 0.553, 23.956], [5.727, 3.931, 18.771], [4.135, 2.302, 23.567], [4.474, 5.686, 17.968], [2.884, 5.799, 21.976], [3.779, 9.937, 14.526], [1.472, 4.05, 22.46], [2.89, 9.313, 21.978], [1.944, 0.577, 20.313], [5.616, 9.305, 22.186], [8.499, 2.255, 19.822], [3.96, 6.962, 14.703], [2.841, 4.053, 23.934], [9.393, 2.298, 23.577], [0.356, 5.799, 22.177], [6.978, 5.673, 18.513], [8.095, 7.553, 23.951], [6.726, 4.053, 22.476], [0.038, 4.049, 23.995], [8.134, 2.539, 12.245], [2.888, 2.3, 21.977], [9.846, 2.578, 18.21], [2.842, 7.554, 23.928], [2.298, 1.556, 15.811], [0.512, 7.373, 18.146], [9.595, 7.729, 19.731], [9.39, 5.798, 23.576], [6.934, 0.559, 20.232], [8.095, 4.052, 23.95], [8.145, 9.31, 21.995], [7.03, 7.015, 14.432], [0.042, 0.549, 23.998], [0.752, 6.331, 16.153], [6.73, 0.554, 22.48], [0.063, 3.51, 15.842], [5.615, 2.302, 22.187], [6.725, 7.553, 22.477], [5.584, 9.009, 17.836], [3.338, 4.254, 14.768], [1.753, 3.979, 20.398], [6.633, 3.359, 13.126], [4.397, 10.362, 19.552], [8.858, 9.735, 16.174], [1.878, 2.636, 18.216], [1.873, 8.819, 18.127], [5.754, 7.255, 18.364], [6.408, 7.8, 12.628], [5.443, 2.235, 14.417], [0.727, 1.93, 16.813], [3.231, 8.496, 11.989], [7.577, 8.777, 15.198], [6.772, 2.212, 16.066], [5.869, 0.381, 18.483], [7.695, 3.274, 14.699], [2.358, 2.534, 13.189], [6.079, 6.843, 16.303], [5.735, 3.801, 16.684], [9.701, 5.64, 18.3], [4.748, 2.098, 18.817], [3.148, 8.344, 13.894], [5.523, 0.861, 16.619], [9.901, 9.922, 14.479], [1.1, 4.962, 13.554], [10.438, 5.229, 15.028], [4.275, 7.538, 19.635], [8.219, 1.072, 15.926]]}, "structure_after_r2SCAN": {"cell_angstrom": [10.5, 10.5, 29.0], "elements": "O O O Si O Si O Si O O O Si Si O Si O Si O O Si O O O Si Si O O O Si Si O Si O Si O Si O Si O Si O O Si O Si O O O O Si O O O O O O O O O O Si O Si O Si O O O O O Si O Hf Hf O Hf O O O O O O Hf O Hf Hf O Hf O Hf O O O O O Hf Hf Hf O O Hf O Hf O O O O Hf Hf O O O Hf O O O Hf O O Hf O O O Hf O O O O O O Hf O Hf O O O Hf O O Hf O O Hf O O O Ta O Ta O O Ta O O Ta O O Ta Ta O O O O O O Ta O O O Ta O O", "tags": "1110100110100011111010010000001110010101011001001011010100111100100011102221121221221211112211121112121211212121221211222122212121112122121212211111111111111111111111111111", "positions_angstrom": [[2.745, 5.698, 9.702], [5.646, 2.187, 11.572], [4.658, 0.44, 9.62], [3.048, 6.274, 8.232], [6.077, 6.232, 9.813], [3.704, 4.766, 5.767], [3.866, 1.414, 7.278], [5.197, 0.744, 11.107], [1.708, 9.987, 12.723], [5.513, 8.206, 5.153], [2.034, 7.601, 13.62], [8.765, 9.824, 6.085], [5.03, 0.634, 8.094], [2.208, 0.648, 5.329], [2.652, 9.809, 11.373], [6.268, 10.175, 11.659], [5.663, 7.378, 8.774], [8.183, 8.393, 11.164], [8.469, 1.516, 9.625], [8.962, 6.721, 6.276], [4.877, 4.058, 9.965], [8.94, 5.704, 7.556], [10.147, 10.12, 5.241], [0.821, 8.643, 13.251], [7.987, 1.631, 8.072], [7.657, 6.452, 5.306], [0.04, 3.918, 8.713], [5.44, 9.821, 7.203], [5.764, 9.775, 5.596], [8.961, 4.293, 8.353], [3.744, 0.469, 11.841], [6.593, 8.628, 11.259], [0.714, 1.396, 8.718], [3.611, 1.467, 5.677], [2.461, 5.691, 5.164], [2.405, 3.94, 13.298], [8.666, 0.412, 7.275], [9.148, 1.645, 11.096], [1.766, 6.825, 7.411], [0.824, 10.288, 8.855], [6.324, 6.992, 7.35], [7.786, 4.325, 9.498], [3.329, 4.353, 10.408], [6.371, 1.542, 8.145], [6.106, 6.777, 5.744], [9.458, 0.152, 11.66], [8.414, 3.063, 7.423], [5.112, 5.533, 5.341], [2.015, 10.043, 9.939], [1.471, 6.856, 5.802], [6.106, 8.631, 9.687], [10.073, 9.435, 9.464], [4.819, 0.511, 5.001], [3.16, 4.634, 12.009], [8.879, 8.308, 6.681], [7.687, 9.48, 17.625], [3.632, 4.993, 7.388], [3.628, 3.132, 5.355], [8.61, 5.483, 14.353], [10.532, 2.488, 10.959], [9.58, 9.175, 11.002], [9.45, 7.915, 17.428], [1.202, 9.896, 5.747], [1.726, 8.403, 5.268], [6.376, 4.722, 10.244], [1.096, 9.805, 7.352], [4.09, 7.516, 8.431], [7.354, 10.024, 5.268], [6.719, 4.625, 11.808], [2.356, 3.146, 9.903], [0.819, 2.768, 9.576], [10.402, 6.494, 5.534], [4.137, 8.508, 23.177], [9.394, 8.503, 23.19], [5.284, -0.245, 23.611], [2.814, 8.503, 19.454], [10.651, 8.255, 11.807], [0.358, 1.503, 21.793], [0.132, -0.412, 16.571], [5.609, 5.007, 21.792], [5.28, 3.258, 23.607], [1.714, 6.686, 19.951], [4.133, 5.004, 23.177], [8.14, 1.503, 21.606], [8.562, 8.616, 19.356], [1.475, -0.245, 22.075], [7.025, 3.083, 19.983], [3.605, 0.95, 13.985], [6.007, 4.534, 14.126], [8.483, 5.086, 19.532], [0.36, 8.504, 21.794], [8.135, 5.006, 21.606], [9.514, -0.263, 19.756], [9.527, 3.3, 19.904], [7.184, 1.653, 17.767], [1.47, 6.754, 22.071], [3.097, 1.386, 19.511], [4.721, 4.807, 15.657], [6.986, 7.007, 19.689], [2.844, -0.24, 23.55], [0.419, 3.396, 18.463], [0.037, 6.749, 23.605], [3.074, 5.037, 19.486], [5.279, 6.755, 23.608], [4.203, 3.355, 19.74], [1.758, 4.935, 18.0], [8.098, -0.245, 23.568], [5.728, 3.236, 18.454], [4.134, 1.504, 23.179], [4.462, 5.042, 17.748], [2.883, 5.001, 21.588], [4.167, 9.453, 14.063], [1.471, 3.253, 22.072], [2.888, 8.516, 21.59], [1.855, -0.221, 19.948], [5.615, 8.508, 21.798], [8.528, 1.45, 19.476], [4.636, 6.581, 14.362], [2.84, 3.256, 23.546], [9.392, 1.5, 23.189], [0.355, 5.002, 21.789], [6.925, 4.97, 18.295], [8.094, 6.755, 23.563], [6.725, 3.255, 22.088], [0.037, 3.252, 23.607], [8.24, 2.41, 12.145], [2.887, 1.502, 21.589], [9.877, 1.744, 17.901], [2.841, 6.757, 23.54], [2.298, 0.882, 15.41], [0.52, 6.67, 18.008], [9.6, 6.82, 19.654], [9.389, 5.001, 23.188], [6.909, -0.161, 19.831], [8.094, 3.254, 23.562], [8.144, 8.512, 21.607], [6.853, 6.537, 14.294], [0.041, -0.248, 23.61], [0.474, 6.062, 15.888], [6.729, -0.244, 22.092], [0.206, 3.073, 15.832], [5.614, 1.505, 21.799], [6.724, 6.756, 22.089], [5.4, 8.368, 17.682], [3.102, 4.276, 14.718], [1.746, 3.213, 19.987], [6.681, 3.073, 13.02], [4.253, 9.903, 19.309], [8.966, 9.136, 15.972], [1.939, 1.84, 17.854], [1.905, 8.073, 17.786], [5.74, 6.609, 18.208], [5.961, 7.681, 12.46], [5.495, 1.746, 14.116], [0.782, 1.266, 16.466], [3.482, 8.424, 11.418], [7.731, 8.156, 14.923], [6.826, 1.577, 15.799], [5.82, -0.266, 18.136], [7.76, 2.756, 14.603], [2.515, 2.361, 13.106], [6.189, 6.251, 16.222], [5.631, 3.144, 16.368], [9.683, 4.908, 17.912], [4.757, 1.43, 18.328], [3.895, 7.869, 13.264], [5.605, 0.166, 16.23], [10.247, 8.851, 14.393], [0.876, 4.521, 13.433], [10.244, 4.75, 14.929], [4.257, 6.79, 19.472], [8.294, 0.382, 15.507]]}, "run_times": ["melt and quench of 2 cells with the learned potential PET-MAD, 64 runs (172 atoms): 2,169 to 5,211 s each on 4 vCPUs (AMD EPYC, Intel Xeon).", "r²SCAN relaxation, 128 runs (172 atoms): 123 to 933 s each on 16 vCPUs (AMD EPYC, Intel Xeon).", "HSE06 single point, 4 runs (172 atoms): 501 to 856 s each on 16 vCPUs (AMD EPYC, Intel Xeon)."]}